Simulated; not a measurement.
{"formula": "Ca(VO)2(PO4)2", "space_group": "Fdd2", "property": "surface energy and band edges", "of": {"face": "(0 1 0)", "terminations": ["O, with V at 0.56 Å beneath it as cut", "2 O, with P at 0.92 Å beneath it as cut"]}, "method": {"name": "r²SCAN+U (U = 1 eV on V) on a slab", "program": "dft"}, "notes": ["The cut isn't flat, but goes round some atoms.", "The cut breaks 9.5 Ca–O (2.65 to 2.67 Å) and 9.5 V–O (2.03 to 2.05 Å) bonds per nm², for the two new faces together.", "The slab's two sides differ, so its energy and stress are their means, and any pair of numbers is in the order of the terminations.", "With a U, the d or f electrons at a face may have several states, and no other was sought.", "The slab is bare and stoichiometric. A learned potential (PET-OMat) chose its cut.", "The remaining notes are on the crystal's structure and ground state.", "r²SCAN+U can choose the wrong magnetic order, or give one to a crystal that really has none.", "A U can give moments to a compound with one d electron that really has none, as it does the metal SrVO₃, and VO₂, whose ions really pair."], "caution": "Some of these results are doubtful; see the notes after them.", "values": {"mean_surface_energy_J_per_m2": null, "ionisation_energy_eV": null, "electron_affinity_eV": null}, "structure": {"cell": {"a": 11.671, "b": 15.824, "c": 7.207}, "sites": [["Ca", "8a", 0, 0, 0], ["V", "16b", 0.1112, 0.1186, 0.6063], ["P", "16b", 0.0004, 0.2077, 0.9951], ["O", "16b", 0.0006, 0.0831, 0.493], ["O", "16b", 0.0116, 0.1481, 0.8286], ["O", "16b", 0.0137, 0.3493, 0.6661], ["O", "16b", 0.1049, 0.2338, 0.4774], ["O", "16b", 0.108, 0.264, 0.012]], "relaxed_in": "r²SCAN+U (U = 1 eV on V)", "starting_structure": "a measured one from the Crystallography Open Database", "slab": {"atoms": 90, "thickness_A": 23.7, "surface_cell": {"a": 6.86, "b": 6.86, "gamma": 116.6}}}, "ground_state": {"method": "r²SCAN+U", "program": "dft", "energy_above_hull_meV_per_atom": 0, "magnetic_order": "ferromagnetic", "kind_of_order_is_decided_in_this_method": false}, "notes_on_the_results": {"notes": ["As cut, the slab has an electric field inside, from a polar cut or from charge that passes between its sides, and it wasn't relaxed. Another termination of this face needn't have one. Such a field tilts a slab's levels, and makes its energy depend on its thickness. So its figures are unreliable, and none is given as a value.", "The remaining notes are on the crystal's structure and ground state.", "The magnetic order is undecided, since the lowest states are too close to rank with confidence.", "The gap depends on the order: in r²SCAN+U and on the same k-points, another state, with opposed spins and no net moment, has a gap that is 0.09 eV wider."], "on_the_method": {"known_error": "None applies, since it gives no value."}}, "run_times": {"this_property": ["The learned potential PET-OMat, first guess at the structure, which DFT may not use (30 atoms): 11 s on 4 vCPUs (Intel Xeon).", "The learned potential PET-OMat, screening and relaxations of candidate slabs, 6 runs: from 1.9 min (at most 96 atoms, 1 face) to 5.6 min (at most 200 atoms, 6 faces) on 16 vCPUs, summing to 21 min.", "r²SCAN+U relaxation in a fixed cell, 6 runs (spin-polarised): from 55 s (30 atoms, 42 k-points, 6 steps) to 12 min (90 atoms, 18 k-points, cell with vacuum, 8 steps) on 16 vCPUs (AMD EPYC), summing to 38 min.", "r²SCAN+U relaxation in a fixed cell (150 atoms, 18 k-points, spin-polarised, cell with vacuum, 14 steps): 26 min on 32 vCPUs (AMD EPYC).", "r²SCAN+U single point, 16 runs (spin-polarised): from 20 s (30 atoms, 54 k-points) to 19 min (150 atoms, 9 k-points, cell with vacuum) on 16 vCPUs (AMD EPYC), summing to 80 min.", "r²SCAN+U single point, 6 runs (spin-polarised, cell with vacuum): from 11 min (90 atoms, 56 k-points) to 2.0 h (150 atoms, 48 k-points) on 32 vCPUs, summing to 3.4 h.", "r²SCAN+U single point (30 atoms, 36 k-points, spin-polarised): 47 s on 4 vCPUs (AMD EPYC).", "HSE06 single point with band energies (30 atoms, 3×3×3 k-mesh, bands at 4 k-points, spin-polarised): 2.1 min on 16 vCPUs (AMD EPYC).", "r²SCAN+U single point with band energies (30 atoms, 3×3×3 k-mesh, bands at 1 k-point, spin-polarised): 35 s on 4 vCPUs (AMD EPYC).", "HSE06 single point (90 atoms, 6 k-points, spin-polarised, cell with vacuum): 6.2 h on 32 vCPUs (AMD EPYC).", "Together these used 360 vCPU-hours.", "These runs were for 6 cuts of its faces together."]}}